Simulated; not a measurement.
{"formula": "SnV4Se8", "space_group": "C2/m", "property": "Mössbauer parameters", "of": {"nucleus": "119Sn"}, "method": {"name": "r²SCAN", "program": "dft", "known_error": "In our tests its isomer shifts missed 27 measured ones by 0.12 mm/s on average, and its splittings were typically a quarter off, and too large for tin(II)."}, "notes": ["The parameters are for atoms at rest. Velocities are for the γ ray of 23.87 keV. The splitting has the sign of eQVzz, for the excited level's tabulated quadrupole moment Q of −132 mb (Stone, IAEA, INDC(NDS)-0833, 2021).", "The hyperfine field rests on the calculated magnetic order, leaves out its orbital and dipolar parts, and isn't given as a value. At Sb in Pd₂MnSb it was 15% too large (Phys. Rev. C 13, OSTI 7362589).", "The isomer shift is against CaSnO₃ or SnO₂, from the density at the nucleus by a straight line that is fitted to the measured shifts of 27 sites. How well it ranks similar crystals hasn't been tested.", "Spin–orbit coupling is left out, which can move the gradients at and beside Sn. In our tests it moved some heavy elements' by next to nothing, and Bi's in Bi₂Se₃ by over half.", "The gradients are those of the magnetic state, whose order, uneven filling of the orbitals or slight distortion can give a site a gradient or an asymmetry that the structure's symmetry forbids.", "The remaining notes are on the crystal's structure and ground state.", "Without a U, r²SCAN can turn an insulating sulfide or selenide with moments into a metal, as r²SCAN did GaV₄S₈ in our tests, though most such metals had no gap in HSE06 either.", "r²SCAN can give a metal moments that are too large, or that the real one lacks, and can choose the wrong order."], "values": {"sites": {"Sn": {"isomer_shift_mm_per_s": 2.89, "quadrupole_splitting_mm_per_s": 0.27, "Vzz_1e21_V_per_m2": -3.11, "asymmetry": 0.58, "Vzz_axis": "towards a neighbouring Se", "contact_hyperfine_field_T": null}}}, "structure": {"cell": {"a": 12.325, "b": 7.299, "c": 8.793, "beta": 131.34}, "sites": [["Sn", "2a", 0, 0, 0], ["V", "4h", 0, 0.2872, 0.5], ["V", "4i", 0.2869, 0, 0.5261], ["Se", "4i", 0.0085, 0, 0.3292], ["Se", "4i", 0.451, 0, 0.2399], ["Se", "8j", 0.2279, 0.2482, 0.2807]], "relaxed_in": "r²SCAN", "starting_structure": "a calculated one from the Alexandria database"}, "ground_state": {"method": "r²SCAN", "program": "dft", "energy_above_hull_meV_per_atom": 26, "magnetic_order": "antiferromagnetic"}, "notes_on_the_results": {"notes": ["At Sn the calculation gives a contact hyperfine field of zero.", "By Löwdin's projections, Sn's valence shell holds 1.65 s and 1.84 p electrons, of which the p orbital along the axis of Vzz holds 0.63 electrons, and the two across it 0.60 each on average. These counts move charge from anions to cations, so they compare only between sites with like neighbours, and to about 0.03 electron. In our tests an imbalance of under 0.2 electron followed the gradient poorly. In a few test crystals an s electron was worth about +3.6 mm/s of shift, and a p electron −0.4.", "The remaining notes are on the crystal's structure and ground state.", "Another structure of this formula, one built by analogy with a form of GeV₄Se₈, in space group F-43m, lies 19 meV per atom below the crystal."]}, "run_times": {"this_property": ["r²SCAN single point with electric field gradients, 2 runs (26 atoms, spin-polarised): 73 s (96 k-points) and 2.9 min (180 k-points) on 16 vCPUs (Intel Xeon).", "r²SCAN single point (26 atoms, 180 k-points, spin-polarised): 4.7 min on 16 vCPUs (Intel Xeon).", "Together these used 2.4 vCPU-hours."]}}